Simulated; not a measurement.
{"material": "amorphous Ga₅₅In₂₃Zn₂₂ oxide", "nominal_atomic_percent": {"Ga": 23.01, "In": 9.62, "O": 58.16, "Zn": 9.21}, "how_its_cells_were_made": "The learned potential PET-MAD-S 1.6 cooled 6 melts of about 98 atoms (starting temperature 3200 to 3500 K) at 71 to 76 K/ps, with its pressure corrected to DFT's, to 45% of their starting temperature, and then to 300 K in a few ps. VASP, in r²SCAN+rVV10 without spin, then relaxed each glass's atoms and volume at 0 K. Springs kept the hot anions from pairing. So fast a quench leaves more disorder than a real glass has, and the composition may really crystallise or unmix.", "cell": "Number 2 of 6. One cell's values scatter about the glass's.", "atoms_in_the_cell": {"Ga": 22, "In": 10, "O": 57, "Zn": 9}, "structure": {"method": "A learned potential's quench, last relaxed in r²SCAN+rVV10 by our DFT code.", "cubic_cell_side_angstrom": 10.711, "positions_angstrom": {"Ga": [[6.69, 0.96, 9.49], [1.97, 5.98, 3.18], [10.69, 5.77, 0.47], [5.7, 4.84, 0.61], [2.7, 5.11, 9.56], [8.1, 1.86, 6.64], [3.04, 0.47, 5.33], [5.7, 6.51, 3.28], [8.6, 3.28, 3.81], [3.9, 2.57, 9.92], [10.1, 4.33, 7.73], [8.85, 0.88, 1.79], [0.98, 10.64, 3.25], [9.08, 9.97, 4.84], [9.42, 0.35, 9.54], [7.33, 8.52, 8.66], [10.37, 7.93, 8.87], [3.63, 8.81, 2.84], [4.65, 0.78, 7.54], [0.87, 3.15, 2.48], [6.23, 1.98, 1.69], [4.71, 9.14, 10.19]], "In": [[9.01, 6.65, 3.12], [8.73, 3.76, 10.7], [7.7, 5.98, 6.11], [0.55, 0.28, 7.24], [0.39, 7.02, 5.84], [4.12, 3.41, 3.59], [4.07, 5.95, 6.21], [5.88, 8.78, 5.54], [2.1, 7.99, 0.57], [1.01, 1.91, 10.48]], "O": [[7.83, 10.24, 9.13], [2.11, 3.35, 9.44], [1.63, 1.45, 2.36], [8.47, 3.5, 7.39], [10.62, 1.59, 8.75], [3.1, 7.16, 2.31], [2.9, 10.18, 3.77], [6.19, 8.09, 10.05], [6.92, 4.49, 9.97], [5.18, 10.47, 8.98], [7.5, 2.26, 4.91], [2.93, 1.19, 10.68], [4.02, 9.58, 1.17], [1.06, 0.5, 5.16], [6.56, 1.69, 7.72], [4.9, 1.44, 2.99], [7.27, 10.01, 4.46], [2.06, 6.24, 4.99], [1.83, 5.89, 0.19], [2.73, 10.67, 7.18], [0.29, 6.15, 2.47], [9.76, 0.07, 3.27], [7.1, 7.06, 4.38], [4.14, 8.01, 6.37], [7.21, 8.06, 6.91], [9.24, 0.4, 6.33], [8.4, 8.26, 1.87], [8.53, 5.0, 4.31], [10.17, 4.82, 9.5], [10.11, 0.24, 0.59], [7.1, 0.26, 1.67], [8.27, 1.79, 10.19], [2.91, 5.3, 7.75], [9.84, 8.26, 4.71], [10.49, 9.75, 8.71], [5.56, 1.91, 10.66], [4.61, 5.36, 4.24], [3.2, 8.32, 9.56], [2.34, 4.19, 2.82], [5.96, 5.14, 6.85], [8.89, 5.62, 1.08], [6.09, 6.38, 1.52], [4.23, 4.41, 10.36], [1.14, 9.21, 2.07], [4.94, 0.18, 5.78], [0.08, 7.71, 10.69], [0.01, 3.37, 0.91], [10.42, 2.96, 3.86], [5.63, 3.72, 2.1], [1.04, 7.77, 7.62], [8.15, 2.61, 2.1], [9.66, 5.93, 6.82], [3.04, 2.39, 5.17], [4.13, 2.45, 8.05], [8.66, 7.4, 9.23], [0.72, 3.45, 6.81], [5.3, 8.43, 3.45]], "Zn": [[7.68, 7.06, 0.31], [0.99, 2.55, 5.19], [2.51, 3.35, 7.44], [6.17, 0.95, 4.43], [3.43, 0.71, 1.75], [6.52, 3.85, 8.16], [2.83, 8.62, 7.68], [10.09, 9.03, 1.31], [6.91, 9.27, 2.58]]}}, "density": {"method": "The volume that VASP's r²SCAN+rVV10 gave after the learned potential's quench.", "known_error": "It was 4% from the measured density (root mean square) in 45 oxide glasses and dense films.", "g_per_cm3": 5.65}, "thermal_conductivity": {"method": "Calculated by the harmonic theory of Allen and Feldman, in r²SCAN+rVV10 without spin, by our plane-wave PAW DFT code. That relaxed the cell's atoms again at its volume, to 0.003 eV/Å, and found its force constants by perturbation theory, at 500 eV and Γ. They were interpolated to 4×4×4 wavevectors, with the long-ranged forces of the Born charges. A mode's diffusivity sums its couplings to the others by the heat flux, and we gave that sum's delta function a Gaussian's standard deviation of 1 meV, which is four spacings of the lower half of the modes. The modes have Bose–Einstein statistics, and the structure is frozen at every temperature. Anharmonicity, the long free paths of sound waves, any electrons' heat and a film's interfaces are left out.", "known_error": "It usually reads low, and it failed its check on films. For about 55 bulk oxide glasses at room temperature, it gave a median 0.8 of the measured value, and 0.65 to 1.1 for eight in ten. About a quarter of those were measured as diffusivities, which we multiplied by our own heat capacities. For 19 oxide and nitride films the median was 0.8 too, but that range was 0.5 to 1.6, and it predicted the changes between one laboratory's films no better than assuming none. In–Zn and In–Ga–Zn oxides read 0.45 to 0.75, and no oxide of Hf or Zr could be checked. Other temperatures are nearly unchecked, and the cold values can be much lower still, as Si₃N₄'s was at 100 K.", "at_300_k_w_per_m_k": 0.802, "along_x_y_and_z_at_300_k_w_per_m_k": [0.874, 0.716, 0.817], "by_temperature_w_per_m_k": {"100 K": 0.472, "150 K": 0.611, "200 K": 0.701, "250 K": 0.761, "300 K": 0.802, "400 K": 0.853, "500 K": 0.88, "600 K": 0.896}}, "dielectric_response": {"method": "Perturbation theory in r²SCAN+rVV10 by our DFT code, on a shifted 2×2×2 mesh, with the ions' part from the harmonic modes at Γ. One soft mode can dominate that part in a cell.", "known_error": "These weren't themselves checked against measurements. In 356 oxide cells both constants were a median 2% above those of a method in VASP, whose static constant erred by about 25% against measured oxides. That one was 1.6 to 1.8 times too high for five of nine films with much La or Zr, and only 0.4 to 0.6 of the four highest measured constants, those of Nb₂O₅, SrTa₂O₆, LaLuO₃ and a bismuth borate.", "electronic_dielectric_constant": 3.9, "static_dielectric_constant": 14.3, "mean_born_charges_e": {"Ga": 2.92, "In": 3.2, "O": -2.03, "Zn": 2.17}}, "run_times": ["r²SCAN+rVV10 relaxation, perturbation theory with a field and Allen–Feldman sums in our DFT code (98 atoms): 604 s on 16 vCPUs (AMD EPYC)."]}